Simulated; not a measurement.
{"fragment": "CCHCHCHCHC", "formula": "C6H4", "covered_by": "N*, 4 in the cell, or 3.9 a nm²", "face": "Ir(111)", "about": "Part of a network of reactions for the thermal atomic layer deposition of Ir on itself. The slab was cut from the crystal at rev-vdW-DF2's lattice (a = 3.859 Å), and is 11.1 Å thick, with its lowest 67% of atoms held. In rev-vdW-DF2's tests of this slab with Cl, CO and an adatom, a finer k-mesh than the energies' moved an energy of adsorption by up to 0.02 eV (1.0%), a wider cell (where the site was the same) by 0.05 eV (2.3%), and more held layers by 0.06 eV (2.9%), where the percentages are of those energies' mean size.", "method": "Plane-wave PAW DFT in our DFT code. rev-vdW-DF2 made the structures and vibrations, from starts that learned potentials proposed, and r²SCAN+rVV10, optB88-vdW and RPBE are single points on those structures. optB88-vdW is close kin to rev-vdW-DF2, so their agreement shows little. RPBE has no dispersion, so it binds large fragments too weakly, to the slab and to each other. A star marks what is adsorbed. Energies are electronic, with no zero-point energy unless they say so. PET-MAD ran with D3 dispersion. The slab is Ir96, with its lowest 64 atoms held, in a cell of 1.03 nm² by 30 Å, with a dipole correction. Its k-mesh is 2×2 shifted for structures and 3×3 shifted for energies, which are extrapolated from a Gaussian smearing of 0.2 eV. Each energy had a search for lower electronic states. rev-vdW-DF2's also tested for a magnet, and the other methods have spin only where it found one. In a bond or a structure the slab's atoms are marked (s) and the layer's (l), and z is from the slab's highest atom under the layer alone. Atoms count as bonded within 1.22 times the sum of their covalent radii plus 0.1 Å, and hollows of different stacking aren't told apart. Wavenumbers are with the slab held still, so by the reduced mass the stretch of a bond to one of its atoms is too low, by up to about half where that atom is much the lighter. The layer is held still too, so the stretch of a heavy atom's bond to one of its light atoms can be several times too low. The layer's copies are spectators, and whatever the equation names is added to them. Every structure has that same count, which stay whole on the slab but are arranged anew, and its energy is taken against the layer alone, as its own search arranged it, which needn't be the lowest way. What is added can squeeze the spectators into the rest of a small cell, which can cost more than on a wide face at this coverage. Only a metal atom that is added, bare or in a complex, may bond to spectators, and not if one of its ligands is their like. Any other bond to one counts as another species, and so as another step. Whether such a layer would form, or last at a process's temperature, isn't tested here.", "the_layer_alone_in_rev-vdW-DF2": {"copies_by_their_bonds": {"N to 3 Ir": 4}}, "known_errors": ["Against 9 binding energies of H, O and small molecules on Ru, Rh and Ir, derived from measurements, the mean absolute error was 0.33 eV (29% of the mean size) in rev-vdW-DF2, 0.49 (43%) in r²SCAN+rVV10, 0.33 (29%) in optB88-vdW and 0.29 (25%) in RPBE. In rev-vdW-DF2, all of them were too strong. RPBE's error is mostly that of NH₃ and two alkanes, which it binds too weakly or not at all. In rev-vdW-DF2, 7 differences between them of over 0.2 eV (0.61 on average) were 25% off, and 100% had the right sign. So rev-vdW-DF2 missed our pass mark (0.2 eV and 25%, with differences under 50% off and 85% right in sign). Trends between faces are barely tested. No measured case had a halogen, a precursor or a large ligand, or was on Mo or a compound.", "That check is of clean faces. Among spectators only two values were checked, water's binding among O on Ru and CO's barrier to burning among O on Rh (with 0.44 of a layer, against the measured 0.5), and the mean absolute error was 0.18 eV (20% of the mean size) in rev-vdW-DF2, 0.33 (37%) in r²SCAN+rVV10, 0.18 (21%) in optB88-vdW and 0.27 (30%) in RPBE. These are too few for a pass.", "A lower arrangement may exist. A fragment that is no step's reactant has seldom had such a start.", "Of 161 random states and tops on covered faces, a search twice as long from another seed found one lower by over 0.1 eV for 29 (18%), by 1.12 eV at most, and only a higher one for 25. It found one for 1 of the 2 that had none.", "In 14 random cases with no spin in the narrower cells, VASP's r²SCAN+rVV10 gave the saddles' heights over their two ends within 0.008 eV of this program's on average (1.0% of their mean size), and 0.04 eV at worst."], "search": "The learned potential PET-MAD relaxed 72 starts, and then 32 changes to the lowest. Some were set aside, as it bonded to a spectator (8 starts); it broke up (3 starts). Another learned potential relaxed the lowest again. DFT relaxed 4 of the proposed structures.", "reaction": "6 CH4(g) → CCHCHCHCHC* + 10 H2(g)", "its_energy_eV": {"covered": {"rev-vdW-DF2": 6.28, "r²SCAN+rVV10": 6.81, "optB88-vdW": 6.51, "RPBE": 8.53, "range": "2.25 eV, 32% of their mean size (0.53 eV without RPBE)", "signs": "agree"}, "clean": {"rev-vdW-DF2": 5.3, "r²SCAN+rVV10": 5.76, "optB88-vdW": 5.53, "RPBE": 7.51}}, "rise_from_the_clean_face_eV": {"rev-vdW-DF2": 0.98, "r²SCAN+rVV10": 1.05, "optB88-vdW": 0.98, "RPBE": 1.02, "range": "0.07 eV, 7% of their mean size (0.07 eV without RPBE)", "signs": "agree"}, "in_rev-vdW-DF2": {"bonded": "C to 3 Ir (×2); C to 1 Ir (×4)", "bonded_on_the_clean_face": "C to 3 Ir (×2); C to 1 Ir (×4)", "bonds_to_the_slab_Å": {"C1–Ir(s)": [2.0, 2.0, 2.13], "C2–Ir(s)": [2.23], "C4–Ir(s)": [2.24], "C6–Ir(s)": [2.25], "C8–Ir(s)": [2.24], "C10–Ir(s)": [2.0, 2.0, 2.1]}, "own_bonds_Å": {"C1–C2": 1.42, "C2–C4": 1.49, "C4–C6": 1.44, "C6–C8": 1.48, "C8–C10": 1.42}, "bader_charge_e": -0.6, "bader_charges_e": {"C1": -0.35, "C2": -0.04, "C4": -0.05, "C6": -0.05, "C8": -0.04, "C10": -0.35}, "work_function_eV": {"the_layer_alone": 5.93, "with_it": 4.98}, "wavenumbers_cm-1": "206 239 281 349 386 389 499 500 529 539 548 674 788 789 820 828 876 961 986 1176 1182 1208 1335 1348 1372 1404 3027 3035 3041 3048", "to_the_nearest_spectators_Å": ["H3–N(l) 3.40", "H5–N(l) 3.45", "C8–N(l) 3.71"], "structure_Å": "C1 0.00 0.00 1.28; C2 0.77 0.88 2.09; H3 1.53 0.49 2.78; C4 0.43 2.32 2.22; H5 1.24 2.88 2.71; C6 -0.82 3.04 2.23; H7 -0.75 4.02 2.71; C8 -2.23 2.60 2.07; H9 -2.96 3.06 2.75; C10 -2.58 1.51 1.25; Ir(s) -1.29 0.72 -0.06; Ir(s) 0.08 -1.57 0.04; Ir(s) 1.46 0.81 -0.04; Ir(s) 0.11 3.17 0.18; Ir(s) -2.65 3.15 -0.06; Ir(s) -3.99 0.79 0.01; N(l) 4.25 -0.74 1.16; N(l) 4.16 3.83 1.14; N(l) -2.64 6.17 1.15"}, "run_times": ["a search for a fragment's layers with the learned potential PET-MAD (116 atoms): 1,474 s on 16 vCPUs (AMD EPYC).", "anneals by molecular dynamics, and relaxations with a learned potential, and not DFT (100 atoms): 90 s on one shared H100.", "relaxations with a learned potential, and not DFT, 2 runs (100 to 110 atoms): 1 s each on one shared H100.", "rev-vdW-DF2 relaxation of a slab in our DFT code, 9 runs (100 to 110 atoms): 60 to 400 s each on 16 vCPUs (AMD EPYC, Intel Xeon).", "rev-vdW-DF2 single point on a slab in our DFT code, with a search for lower electronic states, 4 runs (100 to 110 atoms): 46 to 773 s each on 16 vCPUs (AMD EPYC).", "a search for a fragment's poses with the learned potential PET-MAD (106 atoms): 338 s on 16 vCPUs (AMD EPYC).", "a search for a fragment's poses among spectators with the learned potential PET-MAD (110 atoms): 319 s on 16 vCPUs (AMD EPYC).", "r²SCAN+rVV10 single point on a slab in our DFT code, with a search for lower electronic states, 2 runs (100 to 110 atoms): 311 to 398 s each on 16 vCPUs (AMD EPYC).", "optB88-vdW single point on a slab in our DFT code, with a search for lower electronic states, 2 runs (100 to 110 atoms): 102 to 189 s each on 16 vCPUs (AMD EPYC, Intel Xeon).", "RPBE single point on a slab in our DFT code, with a search for lower electronic states, 2 runs (100 to 110 atoms): 78 to 135 s each on 16 vCPUs (AMD EPYC, Intel Xeon).", "rev-vdW-DF2 force constants of an adsorbate by finite differences in our DFT code, 2 runs (110 atoms): 761 to 826 s each on 16 vCPUs (AMD EPYC)."]}